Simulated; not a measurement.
{"formula": "La5CuBi3", "space_group": "P6_3/mcm", "property": "phonon spectrum", "method": {"name": "harmonic phonons by finite displacements in r²SCAN+rVV10", "program": "The DFT code for the forces and phonopy 4.13 for the interpolation, with our own scripts for the force constants and sums", "known_error": "In our tests on crystals that r²SCAN makes magnetic metals, the highest optical frequency at Γ, without any longitudinal shift, was typically 4% from the measured one and at worst 19% (12 crystals), but it gave a stable ferromagnet (hcp Co) a large imaginary mode in two programs."}, "notes": ["The force constants are from frozen waves at 4 distinct wavevectors, on a superlattice that is at least 13 Å across. The softest waves were calculated again with more k-points.", "The electrons are smeared by 0.15 eV, which weakens any anomaly that comes from the Fermi surface.", "The sums over the modes are given whether or not the crystal survives to each temperature, and leave out anharmonicity, thermal expansion, the electrons' part and the spins' part.", "The k-points can move a metal's low modes far: in our tests a denser mesh raised one by half in one metal, and made a large imaginary one real in another.", "The spectrum is that of this magnetic state, and weak moments that the real metal lacks could hide an instability.", "An instability that the Fermi surface causes between the calculated wavevectors could be missed, as could a weak one to a uniform strain.", "The Debye temperature is that of a Debye spectrum with the same mean frequency, and can lie far from the usual one, which rests on the sound waves.", "The dispersion's lines are in the reciprocal axes of the conventional cell, and run from Γ up to the wave that doubles the primitive cell. A point with * is interpolated, which is least sure for the lowest branches, and can make a real mode imaginary.", "The vibrations are calculated without spin–orbit coupling, which can shift them with such heavy atoms."], "caution": "Some of these results are doubtful; see the notes after them.", "structure": {"cell": {"a": 9.789, "c": 6.744}, "sites": [["La", "4d", "1/3", "2/3", 0], ["La", "6g", 0.2552, 0, 0.25], ["Cu", "2b", 0, 0, 0], ["Bi", "6g", 0.6157, 0, 0.25]], "relaxed_in": "r²SCAN+rVV10", "starting_structure": "a calculated one from the Materials Project"}, "values": {"has_imaginary_modes": null, "highest_frequency_cm-1": 129, "optical_frequencies_at_gamma_cm-1": [9, 48, 48, 50, 50, 56, 56, 59, 65, 65, 68, 69, 69, 71, 71, 71, 71, 73, 75, 76, 76, 77, 81, 84, 84, 91, 91, 92, 92, 92, 98, 98, 102, 105, 105, 105, 108, 108, 108, 112, 114, 114, 117, 117, 120, 122, 125, 125, 125, 126, 126], "frequencies_at_zone_boundary_cm-1": {"M": [6, 28, 34, 36, 42, 48, 48, 52, 54, 56, 59, 60, 62, 65, 65, 66, 67, 71, 76, 77, 78, 78, 79, 79, 81, 81, 82, 84, 88, 90, 92, 96, 96, 97, 98, 98, 100, 100, 104, 105, 111, 112, 112, 114, 115, 117, 117, 119, 122, 124, 124, 124, 127, 129], "A": [41, 41, 41, 41, 45, 45, 58, 58, 58, 58, 58, 58, 60, 60, 64, 64, 64, 64, 72, 72, 75, 75, 75, 75, 78, 78, 78, 78, 85, 85, 95, 95, 96, 96, 96, 96, 96, 96, 106, 106, 106, 106, 114, 114, 120, 120, 120, 120, 123, 123, 123, 123, 123, 123], "L": [41, 41, 46, 46, 51, 51, 54, 54, 54, 54, 58, 58, 60, 60, 66, 66, 68, 68, 71, 71, 74, 74, 74, 74, 78, 78, 79, 79, 86, 86, 92, 92, 95, 95, 97, 97, 99, 99, 102, 102, 102, 102, 110, 110, 119, 119, 120, 120, 121, 121, 123, 123, 125, 125]}, "dispersion_cm-1": {"(ζ, 0, 0)": {"ζ = 0": [0, 0, 0, 9, 48, 48, 50, 50, 56, 56, 59, 65, 65, 68, 69, 69, 71, 71, 71, 71, 73, 75, 76, 76, 77, 81, 84, 84, 91, 91, 91, 91, 92, 98, 98, 102, 105, 105, 105, 108, 108, 108, 112, 114, 114, 117, 117, 120, 122, 125, 125, 125, 126, 126], "ζ = 1/4*": [1, 16, 19, 35, 44, 48, 49, 52, 53, 54, 55, 61, 66, 66, 66, 67, 71, 71, 73, 76, 76, 77, 78, 79, 81, 83, 84, 84, 86, 91, 92, 94, 96, 98, 99, 99, 102, 103, 105, 107, 108, 110, 112, 114, 114, 118, 118, 118, 123, 124, 125, 125, 127, 127], "ζ = 1/2": [6, 28, 34, 36, 42, 48, 48, 52, 54, 56, 59, 60, 62, 65, 65, 66, 67, 71, 76, 77, 78, 78, 79, 79, 81, 81, 82, 84, 88, 90, 92, 96, 96, 97, 98, 98, 100, 100, 104, 105, 111, 112, 112, 114, 115, 117, 117, 119, 122, 124, 124, 124, 127, 129]}, "(ζ, ζ, 0)": {"ζ = 0": [0, 0, 0, 9, 48, 48, 50, 50, 56, 56, 59, 65, 65, 68, 69, 69, 71, 71, 71, 71, 73, 75, 76, 76, 77, 81, 84, 84, 91, 91, 91, 91, 92, 98, 98, 102, 105, 105, 105, 108, 108, 108, 112, 114, 114, 117, 117, 120, 122, 125, 125, 125, 126, 126], "ζ = 1/3*": [12, 34, 34, 38, 41, 42, 42, 51, 56, 56, 59, 59, 63, 63, 68, 69, 71, 71, 75, 76, 76, 79, 80, 80, 82, 82, 84, 84, 87, 90, 91, 91, 91, 96, 97, 97, 100, 103, 103, 108, 111, 114, 114, 115, 115, 115, 117, 120, 120, 123, 123, 125, 129, 129], "ζ = 1/2": [6, 28, 34, 36, 42, 48, 48, 52, 54, 56, 59, 60, 62, 65, 65, 66, 67, 71, 76, 77, 78, 78, 79, 79, 81, 81, 82, 84, 88, 90, 92, 96, 96, 97, 98, 98, 100, 100, 104, 105, 111, 112, 112, 114, 115, 117, 117, 119, 122, 124, 124, 124, 127, 129]}, "(0, 0, ζ)": {"ζ = 0": [0, 0, 0, 9, 48, 48, 50, 50, 56, 56, 59, 65, 65, 68, 69, 69, 71, 71, 71, 71, 73, 75, 76, 76, 77, 81, 84, 84, 91, 91, 91, 91, 92, 98, 98, 102, 105, 105, 105, 108, 108, 108, 112, 114, 114, 117, 117, 120, 122, 125, 125, 125, 126, 126], "ζ = 1/4*": [21, 21, 23, 37, 52, 52, 53, 53, 54, 54, 59, 62, 63, 64, 64, 64, 68, 68, 69, 69, 71, 78, 78, 78, 79, 79, 85, 85, 86, 86, 87, 95, 95, 97, 97, 101, 102, 103, 104, 104, 108, 108, 110, 116, 116, 118, 118, 118, 122, 124, 124, 124, 125, 125], "ζ = 1/2": [41, 41, 41, 41, 45, 45, 58, 58, 58, 58, 58, 58, 60, 60, 64, 64, 64, 64, 72, 72, 75, 75, 75, 75, 78, 78, 78, 78, 85, 85, 95, 95, 96, 96, 96, 96, 96, 96, 106, 106, 106, 106, 114, 114, 120, 120, 120, 120, 123, 123, 123, 123, 123, 123]}}, "density_of_states": {"bin_width_cm-1": 10, "percent_of_modes": [0, 1, 1, 2, 6, 11, 11, 13, 10, 12, 10, 11, 11]}, "mean_frequency_cm-1": 84, "mean_frequency_by_element_cm-1": {"La": 88, "Cu": 93, "Bi": 74}, "debye_temperature_of_the_mean_frequency_K": 161, "widest_gap_cm-1": 0, "zero_point_energy_meV_per_atom": 15.6, "vibrational_free_energy_meV_per_atom": {"50 K": 14, "100 K": 5, "200 K": -29, "298 K": -74, "600 K": -259, "1000 K": -564}, "vibrational_entropy_J_per_K_mol_atoms": {"50 K": 10.2, "100 K": 23.5, "200 K": 39.7, "298 K": 49.4, "600 K": 66.7, "1000 K": 79.4}, "isochoric_heat_capacity_J_per_K_mol_atoms": {"50 K": 15.6, "100 K": 21.9, "200 K": 24.1, "298 K": 24.6, "600 K": 24.9, "1000 K": 24.9}, "isochoric_specific_heat_at_298_K_J_per_g_K": 0.16, "mean_on_site_force_constant_N_per_m": {"La": 69, "Cu": 37, "Bi": 75}, "rms_displacement_along_one_axis_at_298_K_Å": null, "rms_displacement_along_one_axis_at_0_K_Å": null, "rms_displacement_by_axis_at_298_K_Å": null}, "ground_state": {"method": "r²SCAN+rVV10", "program": "dft", "energy_above_hull_meV_per_atom": 29, "magnetic_order": "ferromagnetic"}, "notes_on_the_results": {"notes": ["Those differ slightly, which adds to the error of any difference between the runs, and can by itself fail a check.", "The mode of 6 cm⁻¹ at M is within the calculation's noise of zero, and so might be imaginary.", "The zone's boundary is listed only where a wave doubles the cell. The softest mode there has 57% of its kinetic energy on Cu and 34% on La. Cu moves furthest.", "The spectrum has no gap wider than 6 cm⁻¹.", "A mode at Γ or on the zone's boundary is too soft, beside the calculation's noise, to be sure of its frequency or that it's real, so the displacements are unsettled and may be far off, and the sums at 50 to 200 K are less sure than the rest.", "The forces are those of its calculated ferromagnetic order at 0 K.", "The remaining notes are on the crystal's structure and ground state.", "DFT often gives a metal weak moments that the real one lacks, so this one's may not be real."]}, "run_times": {"this_property": ["r²SCAN+rVV10 single point, 2 runs (18 atoms, spin-polarised): 91 s (288 k-points) and 2.4 min (480 k-points) on 16 vCPUs (AMD EPYC).", "r²SCAN+rVV10 single point, 8 runs (18 atoms, 288 k-points, spin-polarised): 32 to 43 min each on 16 vCPUs (AMD EPYC), summing to 4.9 h.", "r²SCAN+rVV10 single point, 31 runs (36 atoms, spin-polarised): from 29 min (144 k-points) to 1.9 h (240 k-points) on 32 vCPUs (AMD EPYC), summing to 27 h.", "phonopy, phonon spectrum and thermal properties from given force constants (18 atoms): 2 s on 4 vCPUs (AMD EPYC).", "phonopy, phonon density of states from given force constants (18 atoms): 2 s on 4 vCPUs (AMD EPYC).", "phonopy, phonon dispersion from given force constants (18 atoms): 2 s on 4 vCPUs (AMD EPYC).", "Together these used 948 vCPU-hours."]}}